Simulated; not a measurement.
{"formula": "C22H20CuN4O6", "space_group": "P-1", "property": "orbital make-up of the electronic states", "method": {"name": "r²SCAN+rVV10, with Löwdin's projections of the states", "program": "our DFT code", "known_error": "In our tests on 61 crystals, our DFT code and VASP agreed within 0.05 eV on a centre and 1 point on a share nine times in ten, but another choice of orbitals often changes a share by 10 to 60% of itself, and typically moves a centre by 0.1 eV, or by 0.3 for an early metal's d and 0.7 for a metal's p."}, "notes": ["Our DFT code projects the states on free atoms' orbitals, made orthogonal by Löwdin's method, and our own script averages over energy, so counts and shares are approximate.", "A shell's centre is the mean energy of the middle 80% of its filled states, over all its element's atoms, and its marks are the means around their 10% and 90% points. Its count includes its share of the bonds, so a formally empty shell has one too.", "What a shell has below the lowest energy that is counted, as in the 2s bands of N, O and F, is left out, so its count can be short.", "Energies are from the valence-band top, and states are counted down to −12 eV. A shell may have gaps between its marks, so its centre is a mean and needn't be a level. Weight in a distant band can pull a mark far out, and the centre too.", "The shares of the highest filled and the lowest empty state are means over any states that are degenerate with them. Those within 0.3 eV can differ, since a flatter band nearby can outweigh that state.", "The rest of the states lies in shells that aren't named, such as most elements' outer s, or in no orbital, as between the atoms. Most metals' empty p shells aren't projected on, so their neighbours' counts and shares take in part of that weight.", "The remaining notes are on the crystal's structure and ground state.", "r²SCAN binds monovalent Cu in oxides too weakly against divalent Cu and the metal, by about 0.1 eV for each Cu atom in our test against measurement. So it makes Cu₂O unstable against CuO and Cu, though the real one is stable.", "Without a U, the gap in r²SCAN+rVV10 of a compound with moments on an open d shell can be several times too narrow.", "r²SCAN+rVV10 can choose the wrong magnetic order, or give one to a crystal that really has none."], "caution": "The crystal's structure or ground state is in some doubt; see the notes after the results.", "values": {"filled_shells": {"N 2p": {"electrons_per_atom": 3.3, "centre_eV": -4.5, "lower_mark_eV": -9.4, "upper_mark_eV": -1.4}, "H 1s": {"electrons_per_atom": 0.6, "centre_eV": -5.66, "lower_mark_eV": -9.0, "upper_mark_eV": -3.5}, "Cu 3d": {"electrons_per_atom": 9.3, "centre_eV": -2.41, "lower_mark_eV": -4.6, "upper_mark_eV": -1.2}, "C 2p": {"electrons_per_atom": 2.6, "centre_eV": -5.4, "lower_mark_eV": -9.3, "upper_mark_eV": -1.9}, "O 2p": {"electrons_per_atom": 4.5, "centre_eV": -4.1, "lower_mark_eV": -8.3, "upper_mark_eV": -1.0}}, "shares_within_0.3_eV_of_the_valence_band_top_percent": {"O 2p": 33, "Cu 3d": 32, "N 2p": 18, "C 2p": 6, "H 1s": 2, "the rest": 9}, "shares_within_0.3_eV_of_the_conduction_band_bottom_percent": {"C 2p": 47, "N 2p": 21, "Cu 3d": 19, "O 2p": 7, "H 1s": 1, "the rest": 5}, "shares_of_the_highest_filled_state_percent": {"O 2p": 34, "Cu 3d": 32, "N 2p": 18, "C 2p": 6, "H 1s": 1, "the rest": 9}, "shares_of_the_lowest_empty_state_percent": {"Cu 3d": 35, "C 2p": 28, "N 2p": 17, "O 2p": 12, "H 1s": 1, "the rest": 6}, "other_spins_edge_below_the_valence_band_top_eV": 0.71, "other_spins_edge_above_the_conduction_band_bottom_eV": 0.02, "top_and_bottom_have_opposite_spins": true}, "structure": {"cell": {"a": 5.247, "b": 9.942, "c": 10.73, "alpha": 66.53, "beta": 75.11, "gamma": 87.49}, "sites": [["N", "2i", 0.1979, 0.8034, 0.5763], ["N", "2i", 0.2176, 0.8346, 0.9821], ["H", "2i", 0.0209, 0.8129, 0.8472], ["H", "2i", 0.2034, 0.5802, 0.854], ["H", "2i", 0.2413, 0.5445, 0.3441], ["H", "2i", 0.2474, 0.0983, 0.3129], ["H", "2i", 0.3005, 0.4594, 0.5147], ["H", "2i", 0.3402, 0.3821, 0.8762], ["H", "2i", 0.4466, 0.8416, 0.1111], ["H", "2i", 0.502, 0.0271, 0.3979], ["H", "2i", 0.4922, 0.4186, 0.3749], ["H", "2i", 0.4732, 0.9862, 0.2555], ["Cu", "1a", 0, 0, 0], ["C", "2i", -0.0017, 0.7968, 0.4149], ["C", "2i", 0.0668, 0.165, 0.7203], ["C", "2i", 0.1016, 0.3213, 0.4613], ["C", "2i", 0.1576, 0.7625, 0.9101], ["C", "2i", 0.1872, 0.8704, 0.4453], ["C", "2i", 0.2645, 0.6319, 0.9142], ["C", "2i", 0.2943, 0.4442, 0.4206], ["C", "2i", 0.3635, 0.0032, 0.3484], ["C", "2i", 0.3989, 0.7812, 0.0546], ["C", "2i", 0.4451, 0.5711, 0.9942], ["C", "2i", 0.483, 0.3477, 0.938], ["O", "2i", 0.0114, 0.6801, 0.6368], ["O", "2i", 0.0573, 0.9551, 0.1808], ["O", "2i", 0.2238, 0.2426, 0.7363]], "relaxed_in": "r²SCAN+rVV10", "starting_structure": "a measured one from the Crystallography Open Database"}, "ground_state": {"method": "r²SCAN+rVV10", "program": "our DFT code", "energy_above_hull_meV_per_atom": 260, "magnetic_order": "ferromagnetic", "kind_of_order_is_decided_in_this_method": false}, "notes_on_the_results": {"notes": ["The remaining notes are on the crystal's structure and ground state.", "Its volume ends 5% smaller and its cell's a ends 9% shorter than in the measured structure from which it began. The calculation leaves out thermal and zero-point expansion.", "The magnetic order is undecided, since the lowest states are too close to rank with confidence."]}, "run_times": {"this_property": ["Our DFT code, r²SCAN+rVV10 single point with density of states (53 atoms, 45 k-points, 396-point k-mesh for the density of states, spin-polarised): 3.6 min on 16 vCPUs (AMD EPYC)."]}}